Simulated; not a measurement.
{"formula": "BiRu2O7", "space_group": "I2_12_12_1", "property": "surface energy and work function", "of": {"face": "(1 1 0)", "termination": "half a plane of O, with O at 0.63 Å beneath it as cut"}, "method": {"name": "r²SCAN on a slab", "program": "dft"}, "notes": ["The cut leaves half of one plane on each side, and a face that ends in a whole plane can have very different values.", "The slab is bare and stoichiometric. A learned potential (PET-OMat) chose its cut and starting positions, from which r²SCAN relaxed it.", "The values leave out spin–orbit coupling.", "The remaining notes are on the crystal's structure and ground state.", "Without a U, r²SCAN can turn an insulating oxide or halide with moments into a metal.", "The magnetic orders were compared without spin–orbit coupling, which is strong on Ru, and can change which is lowest.", "r²SCAN can give a metal moments that are too large, or that the real one lacks, and can choose the wrong order."], "caution": "Some of these results are doubtful; see the notes after them.", "values": {"surface_energy_J_per_m2": null, "work_function_eV": null}, "structure": {"cell": {"a": 7.161, "b": 7.246, "c": 10.181}, "sites": [["Bi", "4b", 0.25, 0.199, 0], ["Ru", "4a", 0.9912, 0, 0.25], ["Ru", "4b", 0.25, 0.7401, 0], ["O", "4c", 0, 0.25, 0.1755], ["O", "4c", 0, 0.25, 0.5532], ["O", "4c", 0, 0.25, 0.8996], ["O", "8d", 0.1907, 0.4376, 0.3728], ["O", "8d", 0.1929, 0.0477, 0.3785]], "relaxed_in": "r²SCAN", "starting_structure": "a calculated one from the Materials Project", "slab": {"atoms": 120, "thickness_A": 15.3, "surface_cell": {"a": 10.18, "b": 10.19, "gamma": 90.0}}}, "ground_state": {"method": "r²SCAN", "program": "dft", "energy_above_hull_meV_per_atom": 94, "magnetic_order": "antiferromagnetic"}, "notes_on_the_results": {"notes": ["More than 3.5 Å below the face, neighbouring atoms move 0.7 Å against each other as the slab relaxes, so it may no longer be a piece of this crystal. So its figures are unreliable, and none is given as a value.", "The cut breaks 7.7 Ru–O (1.87 to 1.96 Å) and 3.9 Bi–O (2.09 to 2.56 Å) bonds per nm², besides 3.9 Bi–O (2.97 Å) contacts, for the two new faces together."], "on_the_method": {"known_error": "None applies, since it gives no value."}}, "run_times": {"this_property": ["The learned potential PET-OMat, first guess at the structure, which DFT may not use (40 atoms): 10 s on 4 vCPUs (Intel Xeon).", "The learned potential PET-OMat, screening and relaxations of candidate slabs, 4 runs: from 2.5 min (at most 96 atoms, 1 face) to 6.7 min (at most 157 atoms, 2 faces) on 16 vCPUs, summing to 18 min.", "r²SCAN relaxation in a fixed cell, 4 runs (spin-polarised, cell with vacuum): from 6.8 min (80 atoms, 18 k-points, 10 steps) to 19 min (80 atoms, 24 k-points, 16 steps) on 16 vCPUs (AMD EPYC), summing to 51 min.", "r²SCAN single point, 7 runs (spin-polarised): from 2.2 min (40 atoms, 432 k-points) to 13 min (120 atoms, 36 k-points, cell with vacuum) on 16 vCPUs, summing to 45 min.", "Together these used 31 vCPU-hours.", "These runs were for 4 cuts of its faces together."]}}